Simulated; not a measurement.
{"formula": "HfB2", "space_group": "P6/mmm", "property": "the thermal expansion, the Grüneisen parameter, and the volume and bulk modulus when warm", "method": {"name": "quasi-harmonic phonons, starting from the crystal as relaxed in r²SCAN", "program": "The DFT code; the learned potential PET-OMAD; the learned potential PET-MAD; the learned potential PET-OMat", "settings": {"functional": "PBEsol", "axes": true}, "run_in": "PBEsol", "by_quantity": ["bulk modulus: PBEsol, Reuss's bound at 300 K, on the crystal relaxed again in that", "Grüneisen parameter: PBEsol, quasi-harmonic to first order, at 300 K, on the crystal relaxed again in that", "heat capacity: PBEsol, quasi-harmonic to first order, at constant pressure, with the electrons' part, if any, at 300 K, on the crystal relaxed again in that", "linear thermal expansion: PBEsol, quasi-harmonic to first order, at 300 K, on the crystal relaxed again in that; a mean over directions", "mean linear thermal expansion: PBEsol, quasi-harmonic to first order, on the crystal relaxed again in that; a mean over directions"], "in_general": "Phonons at a few wavevectors are calculated with the crystal pulled and pushed, after relaxing it in the chosen functional. Grüneisen's relation gives the expansion, at the volume of 0 K. Further anharmonicity and magnetic disorder are left out. For 50 simple crystals at 300 K, PBEsol and r²SCAN were typically 5–10% off measurement, and one time in ten a quarter off (Adachi, 2009; Corruccini and Gniewek, 1961; others). The DFT code gives the forces and stresses. Our own scripts take the compliance and the phonons by finite differences, and sum over the modes. Learned potentials, on structures that they relaxed, usually guide the choice of wavevectors and swelling.", "caveats": ["Learned potentials only chose its wavevectors and screened its stability.", "This first-order formula was chosen here over the full quasi-harmonic one because it matched measured expansions better, and this crystal may have been among those compared."]}, "values": {"mean_linear_thermal_expansion_at_300_K_by_PBEsol_in_10⁻⁶/K": 4.9, "mean_linear_thermal_expansion_from_300_to_1000_K_by_PBEsol_in_10⁻⁶/K": 6.5, "mean_Grüneisen_parameter_at_300_K_by_PBEsol": 1.37, "thermal_pressure_coefficient_at_300_K_by_PBEsol_in_MPa/K": 3.75, "Reuss_bulk_modulus_at_300_K_by_PBEsol_in_GPa": "252.6 (and 260.5 at 0 K without vibrations)", "heat_capacity_at_constant_pressure_at_300_K_by_PBEsol_in_J/(K·mol_of_atoms)": 16.3, "volume_at_300_K_with_vibrations_by_PBEsol_in_Å³_per_atom": "9.83 (and 9.73 without them)", "mean_linear_thermal_expansion_at_300_K_in_the_full_quasi-harmonic_approximation_by_PBEsol_in_10⁻⁶/K": 5.0, "share_of_the_positive_part_of_the_expansion_at_300_K_that_modes_with_a_negative_Grüneisen_parameter_cancel_by_PBEsol_in_%": 0, "thermal_expansion_along_a_at_300_K_by_PBEsol_in_10⁻⁶/K": 4.3, "thermal_expansion_along_b_at_300_K_by_PBEsol_in_10⁻⁶/K": 4.3, "thermal_expansion_along_c_at_300_K_by_PBEsol_in_10⁻⁶/K": 6.2, "lowest_thermal_expansion_in_any_direction_at_300_K_by_PBEsol_in_10⁻⁶/K": 4.3, "highest_thermal_expansion_in_any_direction_at_300_K_by_PBEsol_in_10⁻⁶/K": 6.2}, "structure": {"cell": {"a": 3.136, "c": 3.479}, "sites": [["Hf", "1a", 0, 0, 0], ["B", "2d", "1/3", "2/3", 0.5]], "relaxed_in": "r²SCAN", "starting_structure": "a measured one from the Crystallography Open Database"}, "notes_on_the_results": {"notes": ["Thermal expansion, quasi-harmonic to first order, in the DFT code with PBEsol, after relaxing the crystal again in that method, to 9.73 Å³ per atom. The phonons are frozen waves at 8 special wavevectors, in supercells of up to 18 atoms, with the crystal pulled and pushed by up to 0.8%. As a check, a set that samples the zone more coarsely (2 special wavevectors, in supercells of up to 12 atoms) gives a mean coefficient of 4.9 × 10⁻⁶/K and a mean Grüneisen parameter of 1.36. Along an axis the two sets differ by up to 0.1. Both sets were chosen by the learned potentials PET-OMAD and PET-MAD, which give 5.4 and 10.8 × 10⁻⁶/K for the mean coefficient, on structures that the potentials relaxed and DFT didn't.", "At 300 K the mean linear coefficient is 4.9 × 10⁻⁶/K: 4.3 across c and 6.2 along c. The mean coefficient is 1.8 at 100 K, 3.5 at 200 K, 5.8 at 400 K, 6.3 at 500 K, 6.8 at 700 K, 7.2 at 1000 K and 7.3 at 1300 K, and averages 6.5 from 300 to 1000 K. The modes and the stiffness are kept as at 0 K, so a real crystal's coefficient usually rises further when hot.", "At 300 K the coefficient is the mean Grüneisen parameter, 1.37, times the heat capacity, 2.74 J/(K cm³), over three times the bulk modulus, 254.5 GPa by Reuss's bound, all at the volume that zero-point motion gives at 0 K. The first two multiply to the thermal pressure coefficient, by which the pressure rises at fixed volume: 3.75 MPa/K. The full quasi-harmonic approximation, which lets the crystal soften as it swells and here, as a simplification, takes each frequency as a straight line in the strain, gives 5.0 × 10⁻⁶/K, which is no surer.", "The lowest third of the modes, at 167 cm⁻¹ on average and with 99% of their kinetic energy on Hf, have a Grüneisen parameter of 1.47, and add 2.6 × 10⁻⁶/K to the mean coefficient. For the middle third (534 cm⁻¹, 99% on B) those are 1.26 and 1.4, and for the highest (730 cm⁻¹, 100% on B) 1.30 and 1.0. In the coarser set of wavevectors the parameters differ from these by up to 0.02, and the frequencies by up to 1%. No mode at these wavevectors has a negative Grüneisen parameter.", "If the cell were held, the thermal pressure would grow by 3.64 across c and 3.91 along c, in MPa/K. The compliances that turn that into strain, at the volume of 0 K, are S₁₁ + S₁₂ = 1.66, S₁₃ = −0.46 and S₃₃ = 2.44 per TPa.", "Zero-point motion changes the static crystal's volume by +0.75%, and warming to 300 K by a further +0.23%, which makes 9.83 Å³ per atom. That takes the bulk modulus from the static crystal's 260.5 GPa to 252.6. The heat capacity at 300 K is 16.2 J/(K·mol of atoms) at constant volume, and 16.3 at constant pressure. Of each, 0.1 is the electrons'.", "The calculated modes' frequencies follow, in cm⁻¹ at the volume of 0 K, with each one's Grüneisen parameter under an even pressure in brackets. At q = (1/6, 0, 0), which stands for 7.4% of the zone: 93 (1.11), 93 (1.46), 128 (1.37), 462 (1.32), 490 (1.73), 497 (1.33), 557 (1.24), 790 (1.43), 827 (1.30). At q = (1/6, 0, 1/3), which stands for 14.8% of the zone: 134 (1.25), 146 (1.47), 174 (1.76), 454 (1.27), 488 (1.33), 521 (1.55), 613 (1.07), 795 (1.41), 809 (1.31). At M, which stands for 3.7% of the zone: 167 (1.43), 173 (1.67), 211 (1.48), 519 (0.95), 544 (1.29), 544 (1.36), 735 (1.42), 737 (1.65), 747 (0.97). At q = (1/2, 0, 1/3), which stands for 7.4% of the zone: 172 (1.71), 180 (1.36), 196 (1.34), 518 (0.96), 554 (1.34), 592 (1.13), 711 (1.49), 743 (0.95), 762 (1.60). At q = (1/6, 1/6, 0), which stands for 7.4% of the zone: 140 (1.26), 141 (1.58), 175 (1.54), 503 (1.17), 513 (1.55), 548 (1.26), 568 (1.26), 771 (1.53), 806 (1.27). At q = (1/6, 1/6, 1/3), which stands for 14.8% of the zone: 153 (1.32), 159 (1.44), 183 (1.61), 505 (1.13), 537 (1.46), 564 (1.27), 603 (1.09), 776 (1.49), 794 (1.27). At q = (1/3, 1/6, 0), which stands for 14.8% of the zone: 170 (1.39), 174 (1.64), 204 (1.46), 538 (1.38), 548 (1.29), 556 (0.99), 668 (1.24), 750 (1.26), 773 (1.52). At q = (1/3, 1/6, 1/3), which stands for 29.6% of the zone: 170 (1.65), 177 (1.41), 193 (1.36), 554 (1.19), 556 (1.12), 590 (1.13), 659 (1.26), 747 (1.20), 767 (1.58). Here q is in the reciprocal axes of the conventional cell.", "In DFT the crystal is stable at the wavevectors that were calculated, near the volume that zero-point motion gives it, and hasn't been tested elsewhere. The electrons are smeared by 0.25 eV, which can hide an instability that comes from states near the Fermi level. The crystal is stable throughout the zone in the learned potentials PET-OMAD, PET-MAD and PET-OMat, on structures that the potentials relaxed and DFT didn't. In a metal the axes are much less sure than their mean. Left out are defects, melting and other changes of phase, and any anharmonicity beyond the modes' shift with strain."]}, "run_times": {"this_calculation": ["PBEsol single point, 123 runs: from 1 s (3 atoms, 448 k-points) to 56 s (12 atoms, 245 k-points) on 4 vCPUs, summing to 53 min.", "PBEsol relaxation, 2 runs (3 atoms): 4 s (1,584 k-points, 5 steps) and 13 s (8,379 k-points, 6 steps) on 4 vCPUs (AMD EPYC).", "The learned potential PET-OMAD, relaxation, and quasi-harmonic phonons in supercells (3-atom unit cell): 34 s on 4 vCPUs (Intel Xeon).", "The learned potential PET-MAD, relaxation, and quasi-harmonic phonons in supercells (3-atom unit cell): 50 s on 4 vCPUs (Intel Xeon).", "The learned potential PET-OMat, relaxation, and quasi-harmonic phonons in supercells (3-atom unit cell): 33 s on 4 vCPUs (Intel Xeon).", "Together these used 3.7 vCPU-hours."]}}